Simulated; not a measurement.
{"material": "amorphous Ta₀.₉Ca₀.₁O₂.₃₅ on SiGe₃", "family": "amorphous insulators on silicon, germanium and other cubic channels", "design": {"channel": "SiGe3", "host": "Ta", "guest": "Ca", "share": 0.1, "nitrogen": 0}, "what": "one cell of amorphous Ta₀.₉Ca₀.₁O₂.₃₅", "formula": "Ca3Ta26O68", "method": "Quenched from the melt with the learned potential PET-MAD, which also gave the vibrations, and relaxed with its cell in r²SCAN (our DFT code). The gap with vibrations is from one snapshot, so its difference from the gap at rest is noisy. A gap is at Γ. It passes over one filled level for every 20 anions, and up to as many empty ones that are spread over fewer than ten atoms. The optical permittivity is from r²SCAN in VASP.", "check_against_measurements": {"summary": "This method failed its check, against internal photoemission from one group on 12 channels and photoemission from seven groups on silicon. Between channels, a change in the insulator's conduction edge over the channel's valence edge was 0.68 eV off (root mean square), where 0.5 was allowed and predicting no change gives 0.70. A change of insulator was 0.69 eV off for electrons, against 0.64, and 0.87 for holes, against 0.92. Without silica, both were about twice as far off as predicting no change. Against internal photoemission, the conduction edges of insulators other than silica lay 0.5 eV too low on silicon, on average, and 0.5 eV too high on germanium. Barriers for holes were 0.7 eV too high on average, and Al₂O₃'s and HfO₂'s on silicon 0.9 to 2.3 eV too high. Nine of the alloy channels weren't compared, SiGe among them. The channel's gap, which the barrier for electrons subtracts, is unchecked, as are the density, the permittivity and the bonds.", "properties": {}}, "caveats": ["By our own rule, a cell is partly crystallised if its cations' strongest Bragg peak is over half a perfect crystal's. Glassy ones have 0.15 to 0.4 of it, and some lie between.", "The hybrid's gaps of these glasses can miss those of real films by about 2 eV either way. Silica's is 9.9 eV against a measured 8.9 (Afanas'ev and Stesmans, 2000)."], "quench_ps": 14.7, "partly_crystallised": false, "density_g_cm3": 6.497, "optical_permittivity_zz": 3.662, "gap_ev": {"r2scan": 3.888, "hse06": 4.954, "dielectric_dependent_pbe0": 5.935, "dielectric_dependent_pbe0_with_vibrations": 5.717}, "cations": {"Ca": {"anions_around": 6.333, "median_bond_angstrom": 2.408}, "Ta": {"anions_around": 5.846, "median_bond_angstrom": 1.975}}, "largest_force_left_ev_angstrom": 0.025, "structure_from_learned_potential": {"lattice_angstrom": [[11.443, 0.0, 0.0], [0.0, 11.443, 0.0], [0.0, 0.0, 11.443]], "sites_fractional": [["O", 0.3889, 0.7301, 0.72], ["O", 0.3262, 0.7148, 0.3147], ["O", 0.5096, 0.3898, 0.5376], ["O", 0.214, 0.1994, 0.265], ["Ta", 0.8848, 0.3785, 0.5276], ["O", 0.9695, 0.661, 0.927], ["O", 0.3799, 0.1573, 0.8294], ["Ta", 0.9627, 0.1186, 0.5739], ["Ta", 0.94, 0.8264, 0.2602], ["O", 0.9383, 0.22, 0.9673], ["O", 0.8995, 0.0589, 0.7576], ["Ta", 0.2181, 0.8398, 0.3744], ["O", 0.9224, 0.6503, 0.2729], ["O", 0.0287, 0.4876, 0.569], ["O", 0.0508, 0.7626, 0.633], ["Ca", 0.9531, 0.6107, 0.7215], ["O", 0.3807, 0.9346, 0.3217], ["O", 0.8327, 0.2716, 0.7939], ["Ta", 0.0649, 0.1149, 0.2679], ["O", 0.7631, 0.132, 0.0602], ["O", 0.2753, 0.1613, 0.6204], ["O", 0.4608, 0.379, 0.9263], ["Ta", 0.3979, 0.082, 0.9966], ["O", 0.3027, 0.223, 0.0212], ["Ta", 0.1231, 0.5971, 0.9499], ["Ta", 0.24, 0.7318, 0.6765], ["O", 0.0115, 0.455, 0.8519], ["O", 0.9984, 0.2821, 0.6451], ["Ta", 0.9939, 0.5137, 0.242], ["O", 0.2532, 0.6051, 0.556], ["O", 0.5403, 0.1878, 0.0136], ["O", 0.2298, 0.4617, 0.9434], ["O", 0.0359, 0.1564, 0.4363], ["Ca", 0.5043, 0.7973, 0.5765], ["Ta", 0.6041, 0.3112, 0.8913], ["Ta", 0.0102, 0.8978, 0.713], ["O", 0.2422, 0.0148, 0.9205], ["O", 0.3463, 0.9356, 0.0803], ["Ta", 0.3985, 0.8093, 0.2006], ["O", 0.6313, 0.0825, 0.3173], ["O", 0.6036, 0.6253, 0.5848], ["Ta", 0.6483, 0.8103, 0.1459], ["Ta", 0.9966, 0.3019, 0.8185], ["Ta", 0.2502, 0.0562, 0.7475], ["Ta", 0.8887, 0.814, 0.9468], ["O", 0.7198, 0.3569, 0.9907], ["O", 0.957, 0.9861, 0.2923], ["O", 0.0849, 0.5449, 0.1081], ["O", 0.2616, 0.3579, 0.4901], ["O", 0.1954, 0.738, 0.9897], ["O", 0.6539, 0.1513, 0.8276], ["O", 0.0927, 0.0595, 0.6791], ["O", 0.7244, 0.3983, 0.4714], ["O", 0.9416, 0.4087, 0.3761], ["O", 0.7779, 0.8278, 0.2591], ["Ta", 0.1694, 0.4897, 0.4874], ["Ta", 0.8321, 0.2859, 0.1125], ["O", 0.4979, 0.9889, 0.8989], ["O", 0.3433, 0.3634, 0.7251], ["Ta", 0.3827, 0.2838, 0.5892], ["O", 0.8263, 0.2106, 0.5321], ["O", 0.5493, 0.7988, 0.2829], ["O", 0.1556, 0.2402, 0.8303], ["O", 0.1615, 0.6274, 0.7834], ["O", 0.6151, 0.939, 0.6631], ["O", 0.6203, 0.4076, 0.756], ["O", 0.8826, 0.4391, 0.1421], ["O", 0.1397, 0.5238, 0.3324], ["O", 0.9566, 0.2229, 0.2079], ["O", 0.0611, 0.7939, 0.3786], ["O", 0.109, 0.0364, 0.1231], ["O", 0.276, 0.8247, 0.5258], ["O", 0.5022, 0.7485, 0.082], ["O", 0.0388, 0.9027, 0.9045], ["O", 0.986, 0.8314, 0.1021], ["O", 0.807, 0.9582, 0.9349], ["Ta", 0.6213, 0.1246, 0.1659], ["Ta", 0.8141, 0.1196, 0.8835], ["O", 0.3839, 0.9772, 0.6871], ["O", 0.9343, 0.9568, 0.567], ["O", 0.1898, 0.0088, 0.3635], ["Ta", 0.3013, 0.3259, 0.8917], ["O", 0.7599, 0.7471, 0.0343], ["Ta", 0.3385, 0.1023, 0.3144], ["Ta", 0.166, 0.9057, 0.0369], ["O", 0.8804, 0.8042, 0.7777], ["Ca", 0.6309, 0.2155, 0.4581], ["O", 0.7024, 0.2726, 0.214], ["O", 0.4156, 0.1854, 0.4254], ["O", 0.6209, 0.9629, 0.1086], ["O", 0.1896, 0.886, 0.7409], ["Ta", 0.6402, 0.4747, 0.6028], ["O", 0.4396, 0.115, 0.1809], ["O", 0.8165, 0.4864, 0.6391], ["O", 0.2057, 0.8364, 0.1923], ["Ta", 0.5293, 0.0444, 0.7411], ["O", 0.5178, 0.1792, 0.6341]]}, "structure_after_r2scan": {"lattice_angstrom": [[11.474, 0.023, -0.087], [0.023, 11.602, 0.093], [-0.087, 0.093, 11.354]], "sites_fractional": [["O", 0.3854, 0.7274, 0.7276], ["O", 0.3315, 0.7142, 0.3159], ["O", 0.509, 0.3844, 0.5331], ["O", 0.2145, 0.193, 0.2591], ["Ta", 0.8836, 0.3807, 0.529], ["O", 0.9729, 0.665, 0.9287], ["O", 0.376, 0.1545, 0.8268], ["Ta", 0.9626, 0.1214, 0.5748], ["Ta", 0.9416, 0.8247, 0.2604], ["O", 0.937, 0.225, 0.9686], ["O", 0.8973, 0.0621, 0.7563], ["Ta", 0.2209, 0.8378, 0.373], ["O", 0.9249, 0.6503, 0.265], ["O", 0.0247, 0.4898, 0.5739], ["O", 0.0478, 0.7657, 0.6345], ["Ca", 0.9484, 0.6144, 0.722], ["O", 0.3806, 0.9322, 0.3236], ["O", 0.8297, 0.2721, 0.791], ["Ta", 0.0651, 0.1106, 0.268], ["O", 0.7621, 0.1356, 0.0593], ["O", 0.275, 0.1585, 0.6159], ["O", 0.4604, 0.3764, 0.9233], ["Ta", 0.3957, 0.0813, 0.9963], ["O", 0.3034, 0.222, 0.0177], ["Ta", 0.1253, 0.5997, 0.9513], ["Ta", 0.2383, 0.7309, 0.6777], ["O", 0.0048, 0.4588, 0.8522], ["O", 0.9964, 0.2838, 0.6444], ["Ta", 0.9946, 0.5139, 0.2403], ["O", 0.248, 0.6029, 0.561], ["O", 0.5386, 0.1873, 0.0135], ["O", 0.2321, 0.4635, 0.9407], ["O", 0.0379, 0.153, 0.4356], ["Ca", 0.5041, 0.7962, 0.5883], ["Ta", 0.6027, 0.3088, 0.8914], ["Ta", 0.0108, 0.8996, 0.713], ["O", 0.2417, 0.0143, 0.9179], ["O", 0.3458, 0.935, 0.0808], ["Ta", 0.4023, 0.8098, 0.2033], ["O", 0.6285, 0.0818, 0.319], ["O", 0.597, 0.6207, 0.5847], ["Ta", 0.6512, 0.8124, 0.1474], ["Ta", 0.9931, 0.3083, 0.8198], ["Ta", 0.2552, 0.0515, 0.7422], ["Ta", 0.8896, 0.8162, 0.9475], ["O", 0.7174, 0.3585, 0.9905], ["O", 0.9588, 0.9833, 0.2888], ["O", 0.0869, 0.5379, 0.1073], ["O", 0.2582, 0.3593, 0.4888], ["O", 0.1971, 0.7371, 0.993], ["O", 0.6536, 0.1503, 0.8293], ["O", 0.0921, 0.0612, 0.6849], ["O", 0.723, 0.3991, 0.4689], ["O", 0.9449, 0.4091, 0.3785], ["O", 0.7799, 0.8249, 0.264], ["Ta", 0.1649, 0.4898, 0.4918], ["Ta", 0.8309, 0.2864, 0.1137], ["O", 0.4967, 0.9907, 0.9009], ["O", 0.3416, 0.3587, 0.7211], ["Ta", 0.3808, 0.2823, 0.5846], ["O", 0.8278, 0.2133, 0.5283], ["O", 0.5532, 0.8058, 0.2853], ["O", 0.1508, 0.2532, 0.8324], ["O", 0.158, 0.628, 0.784], ["O", 0.6179, 0.9389, 0.6701], ["O", 0.6181, 0.4013, 0.7519], ["O", 0.881, 0.4368, 0.144], ["O", 0.1368, 0.5324, 0.3368], ["O", 0.9563, 0.2188, 0.208], ["O", 0.0637, 0.7931, 0.3789], ["O", 0.1091, 0.0332, 0.121], ["O", 0.2796, 0.8191, 0.5262], ["O", 0.5055, 0.7501, 0.0848], ["O", 0.0428, 0.9004, 0.9014], ["O", 0.9897, 0.8317, 0.1024], ["O", 0.8211, 0.9648, 0.9431], ["Ta", 0.622, 0.1229, 0.1653], ["Ta", 0.8162, 0.1233, 0.8832], ["O", 0.3884, 0.9743, 0.6841], ["O", 0.9347, 0.9621, 0.5665], ["O", 0.1916, 0.0054, 0.3634], ["Ta", 0.2991, 0.3286, 0.8891], ["O", 0.7603, 0.7524, 0.0325], ["Ta", 0.3387, 0.0987, 0.3131], ["Ta", 0.1662, 0.906, 0.0361], ["O", 0.8783, 0.8104, 0.7779], ["Ca", 0.6311, 0.2184, 0.4545], ["O", 0.7025, 0.269, 0.2147], ["O", 0.4133, 0.1845, 0.4229], ["O", 0.6275, 0.9639, 0.1088], ["O", 0.1917, 0.886, 0.736], ["Ta", 0.6379, 0.4721, 0.5999], ["O", 0.4405, 0.1098, 0.1793], ["O", 0.8128, 0.4867, 0.6388], ["O", 0.2079, 0.8354, 0.1935], ["Ta", 0.5321, 0.0448, 0.7419], ["O", 0.5158, 0.1768, 0.633]]}, "run_times": ["r²SCAN and HSE06 on the channel's crystal in our DFT code (8 atoms): 227 s on 16 vCPUs (AMD EPYC).", "melt, quench and vibrations of the glass with PET-MAD, 6 runs (97 atoms): 1,862 to 2,019 s each on 4 vCPUs (AMD EPYC).", "r²SCAN relaxation of the glass in our DFT code, 6 runs (97 atoms): 222 to 972 s each on 16 vCPUs (Intel Xeon).", "levels of the glass in our DFT code, once with HSE06 and twice with dielectric-dependent PBE0, 6 runs (97 atoms): 283 to 725 s each on 16 vCPUs (Intel Xeon).", "melt and quench of the insulator on the channel with PET-MAD, 10 runs (224 atoms): 659 to 1,259 s each on 16 vCPUs (AMD EPYC, Intel Xeon).", "r²SCAN relaxation of the stack in our DFT code, 10 runs (224 atoms): 256 to 827 s each on 16 vCPUs (AMD EPYC, Intel Xeon)."]}